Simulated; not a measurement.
{"formula": "Mg2Cd3TeS4", "space_group": "I-4m2", "property": "point defect", "of": {"defect": "Al on Mg's site"}, "method": {"name": "HSE06 supercell at one k-point, with the atoms held where r²SCAN+rVV10 left them after a search in PBEsol, and corrected for its size", "program": "VASP 6.6.1, with our DFT code for the band gap and the permittivities, and pydefect 0.10.1 for the correction"}, "notes": ["Charges from +1 to −1 were calculated, in a supercell of 90 atoms whose images lie 12.6 Å apart. There, at one mean-value k-point, away from Γ, VASP relaxed eleven defect structures with PBEsol, and then, with r²SCAN+rVV10, the best at each charge that the defect held. A relaxation stops, often at its first step in the second functional, once it is predicted to gain under 4 meV more in the first or 8 meV in the second, and that gain is counted. One that runs out of steps may have up to 50 meV left. The size correction (after Kumagai and Oba) uses a static permittivity of 8.2 to 8.3 by axis.", "Only the nearest neighbours are listed, so longer bonds may be left out.", "A shallow level's depth isn't the hybrid's own, since the model takes its mass and permittivity from the study in r²SCAN.", "The remaining notes are on the crystal's structure and ground state.", "The gap in r²SCAN+rVV10 is typically 20 to 30% too narrow, by our tests."], "caution": "Some of these results are doubtful; see the notes after them.", "structure": {"cell": {"a": 4.211, "c": 28.906}, "sites": [["Mg", "4e", 0, 0, 0.4066], ["Cd", "2a", 0, 0, 0], ["Cd", "4e", 0, 0, 0.1875], ["Te", "2c", 0, 0.5, 0.25], ["S", "4f", 0, 0.5, 0.0495], ["S", "4f", 0, 0.5, 0.6375]], "relaxed_in": "r²SCAN+rVV10", "starting_structure": "a calculated one, made by putting other elements into a structure from the Materials Project or the Crystallography Open Database and relaxing it with the learned potential PET-OMat"}, "values": {"host_band_gap_eV": 1.77, "stable_charges": [1, 0], "transition_levels": [{"charges": "+1/0", "above_valence_band_eV": 1.73, "below_conduction_band_eV": 0.04, "kind": "shallow donor"}]}, "ground_state": {"method": "r²SCAN+rVV10", "program": "our DFT code", "energy_above_hull_meV_per_atom": 51, "magnetic_order": "none"}, "notes_on_the_results": {"notes": ["VASP then ran HSE06 on two of the defect's structures and on the perfect cell, with the atoms held. Those are the states that were stable in r²SCAN or might become so, and the hybrid hasn't tested any other charge. The valence-band top is the perfect cell's highest level, moved by r²SCAN's step from its k-point to the true top, and the gap of 1.8 eV is HSE06's by our DFT code. These values leave out spin–orbit coupling, which narrows the ground state's gap by 0.09 eV.", "As the Fermi level rises through the gap, the defect's charge goes from +1 to 0. (+1/0) is shallow: no deeper state of its electron was found, and a hydrogen-like model with a calculated band mass of 0.2 free-electron masses binds it by roughly 0.039 eV. No negative state was found to be stable in the gap.", "Counting from the valence-band top, the study from r²SCAN+rVV10's energies, in the same gap, has (+1/0) shallow, about 0.039 eV from the conduction-band bottom by a hydrogen-like model.", "At a charge of +1, it has 4 S at 2.29 Å, where Mg had 4 S at 2.46 Å.", "In HSE06 some of the charge is in a band at a charge of 0, so that state is left out.", "At a charge of −1 the extra electrons spread widely from each of the search's usual starting structures that settled in PBEsol, whose conduction band lies too low. So four distorted starting structures were relaxed again at a k-point where that band lies 0.81 eV higher. The lowest structure that kept those electrons localised was relaxed in r²SCAN+rVV10 at the usual k-point, and kept them there too.", "These further numbers aren't settled. A state at a charge of 0 isn't counted, since some of the charge is in a band. If it is counted, then by HSE06's own states, at +1 and 0, (+1/0) lies 0.34 eV inside the conduction band. The energy of so spread an electron depends on the cell. At its one k-point, the perfect crystal's lowest empty level lies 0.61 eV above the conduction-band bottom, and the electron gains up to 0.06 eV by exchange with itself."], "on_the_method": {"known_error": "Twenty donors' levels were 0.13 eV from measured ones on average, but the eight deeper than 0.1 eV were 0.3 off and the worst 1.2."}}, "run_times": {"this_property": ["Our DFT code, r²SCAN single point, 2 runs (10 atoms): 8 s (49 k-points) and 33 s (243 k-points) on 4 vCPUs (Intel Xeon).", "Our DFT code, r²SCAN single point with band energies, 2 runs (10 atoms, 49 k-points): 5 s (bands at 8 k-points) and 15 s (bands at 34 k-points) on 4 vCPUs (AMD EPYC).", "Our DFT code, HSE06 single point with band energies (10 atoms, 81 k-points, bands at 1 k-point): 97 s on 16 vCPUs (AMD EPYC).", "Our DFT code, r²SCAN single point with band energies (10 atoms, 81 k-points, bands at 4 k-points): 11 s on 4 vCPUs (AMD EPYC).", "Our DFT code, r²SCAN DFPT Γ-point phonons, permittivity and Born charges with their ground state (10 atoms, 81 k-points, 200-point k-mesh for the density and further k-points of its own for the field's response): 67 s on 16 vCPUs (AMD EPYC).", "pydefect, finite-size charge corrections, 12 runs: 2 to 3 s each on 4 vCPUs (AMD EPYC), summing to 27 s.", "Its runs, timed or not, include those on the perfect crystal, and the semilocal search for the defect's structures."]}}